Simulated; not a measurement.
{"formula": "Fe6Rh5Ir", "space_group": "Immm", "property": "electric field gradients and quadrupole couplings", "method": {"name": "r²SCAN", "program": "dft", "known_error": "In our tests on 74 crystals, none a known magnet or with a U, 83 quadrupole couplings lay typically 10% from the measured ones, but small ones can be far off, and in four salts with nearly degenerate d orbitals Fe's Mössbauer splittings were mostly 1.6 to 3 times too large."}, "notes": ["Spin–orbit coupling is left out, which can move the gradients at and beside Ir. In our tests it moved some heavy elements' by next to nothing, and Bi's in Bi₂Se₃ by over half.", "The gradients are those of the magnetic state, whose order, uneven filling of the orbitals or slight distortion can give a site a gradient or an asymmetry that the structure's symmetry forbids.", "The remaining notes are on the crystal's structure and ground state.", "r²SCAN puts the magnetic metals Cr, Fe and Co too low in energy beside many of their compounds, so one that has been made can seem unstable, most of all where that element is among its competing phases.", "The magnetic orders were compared without spin–orbit coupling, which is strong on Rh and Ir, and can change which is lowest.", "r²SCAN can give a metal moments that are too large, or that the real one lacks, and can choose the wrong order."], "caution": "Some of these results are doubtful; see the notes after them.", "structure": {"cell": {"a": 4.236, "b": 5.988, "c": 12.712}, "sites": [["Fe", "4g", 0, 0.2498, 0], ["Fe", "8l", 0, 0.2501, 0.3334], ["Rh", "2b", 0, 0.5, 0.5], ["Rh", "4i", 0, 0, 0.1671], ["Rh", "4j", 0.5, 0, 0.3326], ["Ir", "2c", 0.5, 0.5, 0]], "relaxed_in": "r²SCAN", "starting_structure": "a calculated one from the Alexandria database"}, "values": {"sites": null}, "ground_state": {"method": "r²SCAN", "program": "dft", "energy_above_hull_meV_per_atom": 7, "magnetic_order": "ferromagnetic"}, "notes_on_the_results": {"notes": ["The gradients are for atoms at rest. Vzz is the tensor's principal value of largest size, in 10²¹ V/m², and η its asymmetry. C_Q is the size of eQVzz/h, for ¹⁹¹Ir, which has spin 3/2 and Q = +816 mb (Stone, IAEA, INDC(NDS)-0833, 2021). A site's number counts its element's sites in the structure's order. None is given as a value, since a gradient at Ir didn't settle.", "The gradient at Ir didn't settle, since its Vzz of about −0.82 changes by 0.37 on a coarser mesh of k-points.", "Vzz at other sites: Fe1 −1.15 (with η = 0.97, so of unsure sign), Fe2 −1.09, Rh1 −0.47, Rh2 +0.14, Rh3 +0.22. Vzz at Rh2 and Rh3 is unsure, since it changes much with the k-points.", "At another element's site that isn't called unsure, a coarser mesh of k-points may change the gradient by up to a quarter, or by 0.04 × 10²¹ V/m² where it is small.", "The remaining notes are on the crystal's structure and ground state.", "The crystal's relaxation moved far from the starting structure."]}, "run_times": {"this_property": ["r²SCAN single point with electric field gradients, 2 runs (12 atoms, spin-polarised, 800 eV cutoff): 2.8 min (540 k-points) and 5.7 min (1,125 k-points) on 16 vCPUs (Intel Xeon)."]}}